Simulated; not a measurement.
{"formula": "Ta4Nb3Ru", "space_group": "P4/mmm", "property": "Bader charges", "method": {"name": "r²SCAN, with Bader's analysis of the density", "program": "our DFT code", "known_error": "In our tests on over 100 crystals, our DFT code's and VASP's mean charges of an element differed by 0.01 e in the median, and by about 0.3 e at most, in perchlorates, where our DFT code's match a calculation with all the electrons."}, "notes": ["Sites are numbered by element in the order of the structure's list, and are given only where an element's atoms differ by 0.05 e or more.", "A Bader charge is not an oxidation state: in a salt it's usually smaller, and in an alloy it also counts how the atoms share the space.", "Our own script averages the atoms' charges, and gives any maximum of the density on a bond between two like atoms of a non-metal or metalloid to those atoms.", "Electrons between the atoms, as in an electride, count as an atom's unless the density has a maximum there.", "The values leave out spin–orbit coupling."], "structure": {"cell": {"a": 3.241, "c": 13.214}, "sites": [["Ta", "2g", 0, 0, 0.1292], ["Ta", "2g", 0, 0, 0.3811], ["Nb", "1c", 0.5, 0.5, 0], ["Nb", "2h", 0.5, 0.5, 0.2539], ["Ru", "1d", 0.5, 0.5, 0.5]], "relaxed_in": "r²SCAN", "starting_structure": "a calculated one from the Alexandria database"}, "values": {"mean_charges_e": {"Ta": 0.22, "Nb": 0.12, "Ru": -1.27}, "charges_of_unlike_sites_e": {"Ta1": -0.08, "Ta2": 0.52}, "mean_basin_volumes_Å3": {"Ta": 17.3, "Nb": 16.7, "Ru": 19.4}}, "ground_state": {"method": "r²SCAN", "program": "our DFT code", "energy_above_hull_meV_per_atom": 39, "magnetic_order": "none"}, "run_times": {"this_property": ["Our DFT code, r²SCAN single point with Bader charges (8 atoms, 676 k-points): 37 s on 4 vCPUs (AMD EPYC)."]}}